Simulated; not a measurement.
{"film": "amorphous InGaZnO₄ of low density (4.75 g/cm³)", "defect": "one added H", "method": "Plane-wave PAW DFT in VASP 6.6.1, with the potentials In_d, Ga_d_GW, Zn, O and H, at 450 eV, in a periodic amorphous cell of about 72 metal atoms, made self-consistent at the one k-point (¼, ¼, ¼). Each run begins with a rough one in PBEsol, which in a charged cell gives a BRMIX warning, as it starts from neutral atoms. Every run is a single point at a structure that r²SCAN relaxed in our DFT code, in a cell that a learned potential had quenched. A defect's structure is a minimum from a search about one site. It needn't be the lowest there, nor its charge the stable one. The cell has one defect for about 100 O, and a uniform background cancels any charge. Its O are matched to the perfect film's by the least movement, which also names any vacant site, and a distance from the defect is from the nearest of that site and its H. r²SCAN and LAK are meta-GGAs, and HSE06 is a screened hybrid. A shift is a core electron's binding energy, as XPS sees it, less its element's mean in the perfect cell. An initial-state shift has no hole, and is that of the depth of r²SCAN's 1s level, for the metals too. A shift with the hole comes from the cost in total energy of taking an electron from one atom's O 1s, In 3d, Ga 2p or Zn 2p shell and out of the cell, while the valence electrons relax, without spin, and the atoms and the other core electrons are held. That cost less the 1s level's depth is set against its mean over eight O, or two atoms of that metal, drawn at random from the perfect cell, and the difference is added to the initial-state shift. A defect's cell is aligned with the perfect one on the levels of the half of the atoms that lie furthest from the defect. The atoms described are any hydroxyl's O, the nearest metal to any H on metal and, where electrons are trapped, the nearby metal or pair of metals whose spheres gain most s electrons in r²SCAN. Beside an H, those must also match the metals that hold the electrons in our DFT code. If that leaves no O or no metal, the most changed one is added, which is that within 4 Å whose 1s level the defect moves most, up or down. In, Ga and Zn count as bonded to O within 2.65, 2.35 and 2.5 Å, and to H within 2.45, 2.2 and 2.25, and H to O within 1.3.", "film's_making": "The film is modelled by 8 cubic, periodic and stoichiometric cells of 168 atoms, with no surface and no hydrogen of their own. A learned potential cooled each from a melt, at 10 K/ps from 1,900 to 700 K, in a swollen box that it then released, which left it less dense, with wider voids. r²SCAN relaxed the cells to zero pressure, though a cube keeps a shear stress of about 1 GPa, and aged them: it put a vacancy (neutral, and +2) or a proton at each O, or a hydride beside each metal atom, relaxed, undid that and relaxed again, and kept any form that was over 0.04 eV lower with no O–O or metal–metal bond. A wider search can still find lower ones. A sputtered or ALD film isn't made so, and its structure may differ.", "known_errors": "An initial-state shift can have the wrong sign beside a defect: in our first 450 or so defects, r²SCAN's hole added 0.4 to 1.0 eV at a hydroxyl, and took 0.3 to 1.0 eV from a metal with trapped electrons, 0.2 ± 0.1 from a hydride's metal and 0.1 ± 0.2 from an O beside a vacancy. Beside a charged defect that was alone, with no free carriers, the shifts would be roughly 0.2 eV higher for each positive charge and lower for each negative one, which can be 100% of them, and that isn't added. The few drawn atoms leave the zero of the shifts with a hole unsure by about 0.04 eV, or 8% of a shift of 0.5 eV. In five defects' cells, a cutoff of 600 eV or four k-points moved r²SCAN's shifts by at most 0.01 eV, or 2% of their mean size. Between gases, such shifts were within about 5% of those of PySCF with all electrons, though each metal had only two or three gases. No larger cell was tried, and no second code has repeated a film.", "lab_check": "Against hydroxyls' measured O 1s shifts in eight crystalline hydroxides and oxyhydroxides, r²SCAN's were 14% (0.16 eV) off on average, mostly too small, which passes our bar of 25%. LAK's and HSE06's were 12% off. In amorphous InGaZnO₄, ZnGa₂O₄ and ZnAl₂O₄, seven separations of O 1s from a metal's line, less the same in that metal's own oxide, were 92% (0.23 eV) off in r²SCAN, which misses that bar, though the sources themselves scatter by 0.1 to 0.3 eV. The shifts of metal–metal bonds in GaSe and InSe had the right sign and were 33% too small, but are too few for a test. No shift at a vacancy or a hydride was checked.", "series": "XPS shifts: added H atoms in amorphous InGaZnO₄ of low density (4.75 g/cm³)", "cell": {"name": "cell 5, site 116", "atoms_with_no_defect": "In24 Ga24 Zn24 O96", "side_Å": 13.77, "film's_density_g/cm³": 4.75}, "charge": "−1", "hydrogen_is": "H on metal", "atoms_within_4_Å_of_the_defect_or_described_below,_by_their_numbers_in_this_cell,_xyz_in_Å": "H 168: 0.00 0.00 0.00; Ga 35: 1.33 -0.72 0.26; O 127: -1.72 1.46 -0.81; O 98: -1.35 -1.88 1.27; O 90: 2.75 0.46 -0.10; O 154: 1.94 -1.92 -1.01; O 102: 1.49 -1.62 1.92; In 16: -2.18 -1.94 -0.71; O 116: -1.54 -1.09 -2.42; Ga 37: -0.55 2.92 -1.11; O 134: 1.12 2.98 -0.32; O 129: -2.46 0.98 2.14; Ga 33: -2.69 -0.80 1.96; Ga 41: 0.01 -2.68 2.24; In 4: -1.88 0.93 -2.85; O 107: 1.43 -0.55 -3.37; In 1: 2.70 2.12 -1.46; In 13: -2.91 2.44 0.58; Ga 42: 3.11 -0.96 -2.11; O 92: -0.50 2.53 -2.92; O 153: -3.71 -1.10 0.45", "about_this_form": ["This form came from a search for H on metal, which usually isn't the lowest at this charge: in r²SCAN a hydroxyl beside a metal–metal bond is often lower."], "atoms": [{"line": "O 1s of atom 154", "is": "the most changed O within 4 Å", "neighbours_(and_how_many_O_each_metal_has)": "Ga at 1.85 Å (3 O), Ga at 1.87 Å (5 O), Zn at 1.90 Å (4 O)", "from_the_defect_Å": 2.91, "in_the_perfect_film": "Ga at 1.84 Å (4 O), Ga at 1.88 Å (5 O), Zn at 1.95 Å (4 O)", "moved_from_there_Å": 0.08, "initial-state_shift_in_r²SCAN_eV": -0.55, "of_which_the_change_from_the_perfect_film_eV": -0.44, "shift_with_the_hole_eV": {"r²SCAN": -0.4, "LAK": -0.4, "HSE06": -0.44}}, {"line": "Ga 2p of atom 35", "is": "the nearest metal to an H on metal", "neighbours": "O at 1.85, 1.88 and 1.90 Å; H at 1.53 Å; nearest metal Ga at 2.97 Å", "from_the_defect_Å": 1.53, "in_the_perfect_film": "O at 1.84, 1.87, 1.91 and 1.92 Å; nearest metal Ga at 2.84 Å", "moved_from_there_Å": 1.68, "initial-state_shift_in_r²SCAN_eV": -0.28, "of_which_the_change_from_the_perfect_film_eV": -0.36, "shift_with_the_hole_eV": {"r²SCAN": -0.35, "LAK": -0.36, "HSE06": -0.41}}], "other_atoms_within_4_Å": {"columns": "the atom (and its neighbours), its distance from the defect in Å, its initial-state shift in r²SCAN, and the change in that from the perfect film, in eV", "rows": ["O 127 (In2Ga) 2.40 -0.73 -0.08", "O 98 (InGa2) 2.64 -0.13 -0.08", "O 90 (In2Ga) 2.79 -0.14 0.22", "O 102 (InGa2) 2.92 0.12 -0.06", "In 16 (5 O) 3.00 -0.35 0.06", "O 116 (In3) 3.07 -0.38 0.03", "Ga 37 (4 O) 3.17 -0.36 -0.06", "O 134 (InGa2) 3.20 0.06 -0.11", "O 129 (InGaZn) 3.41 -0.35 -0.25", "Ga 33 (4 O) 3.43 -0.29 -0.11", "Ga 41 (4 O) 3.49 -0.14 0.03", "In 4 (5 O) 3.54 -0.57 -0.01", "O 107 (In2Ga2) 3.70 -0.52 -0.15", "In 1 (5 O) 3.73 -0.10 -0.11", "In 13 (5 O) 3.85 -0.56 -0.21", "Ga 42 (5 O) 3.88 -0.11 -0.01", "O 92 (In2Ga) 3.90 -0.48 -0.04", "O 153 (In2Ga) 3.90 -0.53 -0.05"]}, "initial-state_shifts_in_r²SCAN_of_the_cell's_96_O": {"mean_change_from_the_perfect_film_of_the_11_within_4_Å_eV": -0.09, "greatest_eV": {"here": 0.81, "at_the_same_sites_in_the_perfect_film": 0.91}, "number_over_+0.8_eV": {"here": 1, "at_the_same_sites_in_the_perfect_film": 2}}, "rough_addition_to_the_shifts_beside_the_defect_if_it_were_alone,_with_no_background_or_free_carriers,_as_a_point_charge_in_the_film's_calculated_static_permittivity_eV": -0.3, "mean_seconds_for_one_hole_on_16_vCPUs,_with_the_last_two_starting_from_r²SCAN's_orbitals": {"the start in PBEsol": 256, "r²SCAN": 512, "LAK": 583, "HSE06": 2763}, "run_times": ["r²SCAN ground state, with core levels and field gradients, in VASP, 2 runs (168 to 169 atoms): 758 to 999 s each on 16 vCPUs (Intel Xeon).", "single points with a core hole in r²SCAN, then LAK, then HSE06, in VASP, 2 runs (169 atoms): 3,986 to 4,245 s each on 16 vCPUs (AMD EPYC, Intel Xeon).", "LAK ground state, with core levels and field gradients, in VASP (169 atoms): 763 s on 16 vCPUs (Intel Xeon).", "HSE06 ground state, with core levels and field gradients, in VASP (169 atoms): 3,494 s on 16 vCPUs (AMD EPYC)."]}